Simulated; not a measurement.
{"property": "capture of carriers at a defect's level", "host": "Hf₀.₅Zr₀.₅O₂ in hafnia's polar orthorhombic form, with Hf and Zr in alternate (001) planes", "formula": "HfZrO4", "space_group": "Pc", "defect": "La on a site of Zr next to N on a site of O", "symbol": "La_Zr–N_O", "level": "(0/-1)", "lies_on": "site 3 of O's 4 kinds (2 Hf and 2 Zr at a mean 2.19 Å in the crystal)", "method": "Every value is calculated by DFT, and not measured, in our plane-wave PAW DFT code. Each is under its method's name: the screened hybrid HSE06; DD-r²SCAN, which is r²SCAN with a share of 1/ε∞ = 0.205 of unscreened exact exchange; the middle-range hybrid HISS; or plain r²SCAN, whose gap is too narrow. The cell has 144 sites, on r²SCAN's lattice, with one mean-value k-point and smooth cutoffs centred on 510 eV (HSE06 and HISS) and 540 eV (DD-r²SCAN and r²SCAN). Each charge's start came from a search of many sites, shapes and spins in r²SCAN and HSE06, on an earlier build. HSE06 relaxed those starts. To find two states that a downhill path joins, one charge's structure is then given the other charge and relaxed. Each method relaxed both states at those spins, and followed each along the line through the minima, with closed shells kept unpolarised. Lower electronic states were searched for at both minima's structures, and not at the other points. The points take a looser SCF tolerance than the default, which moved a test's energy by under 0.2 meV. Where the carrier leaves its orbital on the defect, the difference of the two curves is extended as a straight line. Levels have Kumagai and Oba's correction (Phys. Rev. B 89, 195205), and count from that method's own band edges. The ions beyond the cell are added, as a second vibration that a point charge displaces, to the relaxation energies, Huang–Rhys factors, light, barriers and cross-sections. Cross-sections follow Alkauskas, Yan and Van de Walle (Phys. Rev. B 90, 075202), on each method's anharmonic curves. All take HSE06's electron–phonon coupling with the bands within 26 meV of the edge, uncorrected for the cell's charge, and a point charge's Sommerfeld factor at HSE06's harmonic mean mass. That analysis is by our own code. There is no spin–orbit coupling, dispersion term, vibrational entropy or narrowing of the gap by vibrations.", "lab_check": {"result": "This kind missed most of the marks that were set before it was compared with measurements. Only its levels passed. The figures are HSE06's, mostly for Si, Ge and GaN, and no gate oxide or silicon nitride was checked.", "levels": "Passed in HSE06 and DD-r²SCAN, and missed in the other two. 55 of 57 were found, and missed by 0.13 eV on average (10% of the gap), and by up to 0.67. DD-r²SCAN's missed by 0.13, HISS's by 0.18 and r²SCAN's by 0.28. Differences within a host missed by 0.14 eV, which is 90% of their mean size, though those over 0.2 eV had the right sign in 93% of pairs. The only three in oxides (Ga₂O₃ and ZnO) were all about 0.4 eV too shallow (34 to 71% of their depth). HSE06's gaps of GaN and AlN are 8% too narrow, and the other hybrids' 5 to 16% too wide. Oxides' gaps may be further off.", "relaxation_energies": "Missed. 20 were too large by 0.17 eV on average (53% of the measured mean), as an offset and not a factor, and the other hybrids' were larger still. In GaN about 0.07 eV of that comes from how the measured ones are defined. Changes within a host were good to 28%, and those over 0.1 eV had the right sign in 96% of pairs. Ten phonon energies were 37% too low, largely as they leave out the ions beyond the cell.", "light": "Missed. All 16 energies were too low, by 0.45 eV on average (17%; DD-r²SCAN's missed by 12% and HISS's by 11%) and by up to 1.3 in ZnO, though changes over 0.2 eV within a host all had the right sign. Ten widths in GaN were within 11% on average, but their order was unreliable.", "cross_sections": "Missed badly. 30 of 44 got a value. The 16 that release under three times their relaxation energy were off by a median factor of 10, and by up to 10⁵. The other 14 were off by a median factor of about 6,000, and by up to 10¹⁰ or more, nearly all too low, as were all 7 at attractive centres.", "barriers": "Missed. The cross-sections' own had a value for only 11, which missed by 0.02 eV on average, or as much as their size. Of the 16 classical barriers on the curves, 8 were under 0.1 eV, and the rest were 0.12 to 2.3 eV. So a high barrier or a small cross-section here doesn't show that the real capture is slow."}, "known_error": "A random sample, of 69 levels of 25 defects, was repeated in HSE06 in a cell about twice as large, at one k-point. In gaps over 2 eV the levels moved by 0.3% of the gap on average, the relaxation energies by 1.5% of their mean and the barriers by 5% of theirs. In narrower gaps those were 1.3%, 7% and 27%, the last mostly in a few cases. Cross-sections typically moved under twofold, but at worst by over 10⁵ (in Ge). By the later, fuller set of those repeats, about one in nine distances between the minima, and one in seven Huang–Rhys factors, moved by 10% or more. Searching 26 crossings in all coordinates changed their barriers by about 20% of their mean, and lowered 5 by over 0.1 eV. In a small cell, VASP's HSE06 repeated 172 sums of the two relaxation energies to 0.3% of their mean in the wider gaps, and to 0.5% in the narrower. In one more it ended in another electronic state, and was 55% higher. A barrier that rests on an extended curve is rough. Searching 61 defects again, with three times the random moves, found a lower state at 7 of their 183 stable charges (4%).", "definitions": "Q is the mass-weighted distance along the straight line from the higher charge's minimum (x = 0) to the lower's (x = 1). A charge's relaxation energy is its energy at the other's structure above its own minimum. Its phonon energy is from the cell's curvature along Q about that minimum, and its Huang–Rhys factor counts the phonons in its relaxation. A barrier on the curves is the least classical energy at which the two states meet, with the carrier at its band's edge. Tunnelling or a crossing off the line can make a real activation energy far lower, and a repulsive centre's field adds to it. Marcus's is (released − λ)²/4λ, for the mean relaxation energy λ, where the two are within twofold. A capture is inverted if it releases more than the final charge's relaxation energy. Light's energies are vertical ones, between the level and that band's edge. They're given where they lie in the gap and both charges keep the carrier on the defect, and don't show that it glows. A width is at half height, for a Gaussian. It takes one vibration along the line for all those in the cell, and so is narrower than they would give wherever soft and stiff ones both take part. A cross-section is for direct capture by many phonons alone, into one final structure, and is the coefficient over √(3kT/m), with the density-of-states mass. It leaves out capture through excited or hydrogen-like states, other vibrations, Auger capture and light, so a real one can be far larger. The carrier is taken to be in its band, though many oxides trap holes by themselves. A host's atom between the sites, with an empty site beside it, has sometimes just swung aside by about 1 Å, with its bonds whole. A small v is a vacancy.", "notes_with_values_in_HSE06_unless_they_name_another_method": ["In this host HSE06 traps a hole with no defect, about 0.35 eV from its band's edge. So a defect binds one only by as much as its level is deeper than that.", "Some of these results are doubtful; see the notes after them."], "band_gap_eV": {"HSE06": 5.62, "DD-r²SCAN": 6.33, "HISS": 6.49, "r²SCAN": 4.47}, "level_above_valence_band_eV": {"HSE06": 1.94, "DD-r²SCAN": 2.09, "HISS": 2.39, "r²SCAN": 1.03}, "distance_between_the_minima_u½Å": {"HSE06": 5.97, "DD-r²SCAN": 5.9, "HISS": 5.94, "r²SCAN": 5.89}, "longest_move_of_an_atom_Å": {"HSE06": 0.67, "DD-r²SCAN": 0.65, "HISS": 0.68, "r²SCAN": 0.61}, "part_of_each_relaxation_energy_from_ions_beyond_the_cell_eV": 0.29, "states": [{"charge": 0, "net_spin_μB": 0, "structure_in_HSE06": "One La lies on a 7-fold site of Zr, with 7 O at 2.23 to 2.84 Å and 1 N at 2.60 Å. One N lies 0.47 Å from a 4-fold site of O, with 1 O at 1.52 Å, 2 Hf at 2.21 Å, 1 Zr at 2.32 Å and 1 La at 2.60 Å. Those two atoms are 2.60 Å apart. Of the host's other atoms, these have drawn apart: Zr–O from 2.15 to 2.88 Å.", "relaxation_energy_eV": {"HSE06": 2.11, "DD-r²SCAN": 2.12, "HISS": 2.46, "r²SCAN": 1.44}, "phonon_energy_meV": {"HSE06": 45, "DD-r²SCAN": 44, "HISS": 48, "r²SCAN": 40}, "Huang_Rhys_factor": {"HSE06": 44.0, "DD-r²SCAN": 45.0, "HISS": 48.0, "r²SCAN": 32.0}}, {"charge": -1, "net_spin_μB": 1, "structure_in_HSE06": "One La lies on a 7-fold site of Zr, with 7 O at 2.21 to 2.95 Å and 1 N at 2.46 Å. One N lies on a 4-fold site of O, with 1 Zr at 2.15 Å, 2 Hf at 2.21 to 2.24 Å, 1 La at 2.46 Å and 6 O at 2.48 to 2.79 Å. Those two atoms are 2.46 Å apart.", "relaxation_is_a_rough_one_from_an_extended_curve_in": "HSE06, HISS and r²SCAN", "relaxation_energy_eV": {"HSE06": 4.1, "DD-r²SCAN": 4.02, "HISS": 4.68, "r²SCAN": 3.74}, "phonon_energy_meV": {"HSE06": 35, "DD-r²SCAN": 35, "HISS": 37, "r²SCAN": 32}, "Huang_Rhys_factor": {"HSE06": 110.0, "DD-r²SCAN": 110.0, "HISS": 120.0, "r²SCAN": 110.0}}], "electron_capture": {"reaction": "La_Zr–N_O(0) + e⁻ → La_Zr–N_O(-1)", "centre": "neutral", "energy_released_eV": {"HSE06": 3.68, "DD-r²SCAN": 4.24, "HISS": 4.1, "r²SCAN": 3.44}, "barrier_rests_on_an_extended_curve_in": "HSE06, DD-r²SCAN, HISS and r²SCAN", "barrier_on_the_curves_eV": {"HSE06": 0.02, "DD-r²SCAN": 0.0, "HISS": 0.03, "r²SCAN": 0.01}, "Marcus's_barrier_eV": {"HSE06": 0.03, "DD-r²SCAN": 0.11, "HISS": 0.02}, "emitted_light_eV": {"DD-r²SCAN": 0.22}, "direct_multiphonon_cross_section_at_300_K_cm²": {"HSE06": 7.1e-15, "DD-r²SCAN": 1.1e-14, "HISS": 4.7e-15, "r²SCAN": 9.1e-15}, "its_range_among_the_hybrids_in_decades": 0.4, "in_HSE06": {"coupling_eV_per_u½Å": 0.014, "coupling_taken_at": "La_Zr–N_O(-1)", "Sommerfeld_factor_at_300_K": 1.0, "coefficient_at_300_K_cm³_per_s": 6.2e-08, "cross_section_cm²": {"150 K": 1e-14, "450 K": 5.7e-15}, "its_activation_energy_near_300_K_eV": -0.01}}, "hole_capture": {"reaction": "La_Zr–N_O(-1) + h⁺ → La_Zr–N_O(0)", "centre": "attractive", "energy_released_eV": {"HSE06": 1.94, "DD-r²SCAN": 2.09, "HISS": 2.39, "r²SCAN": 1.03}, "barrier_on_the_curves_eV": {"HSE06": 0.02, "DD-r²SCAN": 0.0, "HISS": 0.0}, "Marcus's_barrier_eV": {"HSE06": 0.11, "DD-r²SCAN": 0.08, "HISS": 0.1}, "absorbed_light_that_frees_the_carrier_eV": {"DD-r²SCAN": 6.11}, "no_cross_section": "No usable electron–phonon coupling was obtained."}, "agreement_between_methods": {"the_level_lies": {"in the gap's lower half": "HSE06, DD-r²SCAN, HISS and r²SCAN"}, "the_lower_barrier_on_the_curves_is": {"neither, within 0.05 eV or both too high": "HSE06, DD-r²SCAN and HISS", "the electron's": "r²SCAN"}, "the_electron's_capture_is": {"not inverted": "HSE06, HISS and r²SCAN", "inverted": "DD-r²SCAN"}, "the_hole's_capture_is": {"not inverted": "HSE06, DD-r²SCAN, HISS and r²SCAN"}, "range_of_λ_among_the_hybrids_as_percent_of_its_mean": 15}, "atoms_in_HSE06": {"orbital_that_takes_the_carrier": "By Löwdin's projections at x = 0.5 and one k-point, which can make like atoms differ, it has 52% on N1 (mostly p) and 24% on O1 (mostly p), and 1% on the half of the atoms that is furthest from the defect.", "bonds_and_near_distances_that_change_most_Å_from_0_to_-1": ["O1–N1 1.522 → 2.475", "Zr3–O1 2.881 → 2.141", "Hf1–O11 2.897 → 3.167", "Zr2–O1 2.449 → 2.218", "Zr1–N1 2.325 → 2.154", "La1–N1 2.599 → 2.459"], "columns": "atom | place at x = 0, in Å from the defect's middle | move to x = 1, in Å | moments at x = 0 and 1, in μB | Bader charges likewise", "nearest_atoms": ["La1 | 0.68 -0.79 -0.78 | -0.01 0.02 -0.10 | 0.00 0.08 | 2.18 2.17", "N1 | -0.68 0.79 0.78 | -0.01 0.02 -0.35 | 0.00 0.68 | -1.02 -1.30", "O1 | -0.70 0.92 2.29 | 0.22 -0.20 0.60 | 0.00 0.04 | -0.99 -1.37", "Hf1 | -1.87 -0.83 1.69 | 0.12 0.13 -0.04 | 0.00 0.03 | 2.72 2.73", "Hf2 | 1.10 1.83 1.57 | -0.13 -0.10 0.06 | 0.00 0.02 | 2.71 2.74", "O2 | 1.53 -2.58 -1.80 | 0.00 -0.01 0.01 | 0.00 0.02 | -1.35 -1.35", "O3 | 2.19 0.48 0.41 | -0.06 -0.03 0.01 | 0.00 0.00 | -1.38 -1.38", "Zr1 | -2.05 1.69 -0.86 | 0.00 -0.02 -0.13 | 0.00 0.01 | 2.70 2.69", "O4 | -0.12 -1.81 1.21 | 0.06 0.06 -0.06 | 0.00 0.00 | -1.36 -1.37", "O5 | -1.29 -1.78 -1.74 | -0.01 0.01 -0.04 | 0.00 0.00 | -1.35 -1.35", "O6 | -0.56 0.78 -2.15 | -0.01 0.00 -0.13 | 0.00 0.02 | -1.40 -1.39", "O7 | 2.29 0.43 -2.27 | 0.01 0.02 -0.01 | 0.00 0.00 | -1.37 -1.38", "O8 | -3.34 0.31 0.35 | 0.00 0.01 -0.02 | 0.00 0.01 | -1.39 -1.39", "O9 | -2.64 2.73 0.91 | 0.05 -0.04 -0.03 | 0.00 0.04 | -1.37 -1.37", "Zr2 | -2.13 1.76 4.10 | 0.09 -0.07 0.03 | 0.00 0.00 | 2.73 2.74", "Zr3 | 0.67 -0.78 4.18 | -0.09 0.10 -0.05 | 0.00 0.00 | 2.74 2.74", "O10 | -0.63 0.71 5.19 | -0.03 -0.01 0.23 | 0.00 0.00 | -1.41 -1.39", "O11 | -3.76 -2.31 3.31 | -0.06 -0.05 0.07 | 0.00 0.00 | -1.38 -1.37"]}, "curves_in_HSE06": {"columns": "x | Q in u½Å | the cell's energy in eV above its own minimum, of La_Zr–N_O(0) | of La_Zr–N_O(-1). Brackets mark a point that the curve leaves out, as one charge's electrons are changing their state there or before it, and a dash one that wasn't obtained.", "points": ["-0.41 | -2.48 | 2.665 | –", "-0.33 | -1.97 | 1.454 | –", "-0.24 | -1.41 | 0.636 | –", "-0.16 | -0.95 | 0.255 | (3.878)", "0.00 | 0.00 | 0.000 | (3.478)", "0.17 | 1.00 | 0.174 | 2.628", "0.33 | 1.99 | 0.553 | 1.642", "0.50 | 2.99 | 0.989 | 0.918", "0.67 | 3.98 | 1.370 | 0.433", "0.83 | 4.98 | 1.627 | 0.122", "1.00 | 5.97 | 1.820 | 0.000", "1.18 | 7.08 | 2.177 | 0.198", "1.31 | 7.85 | 2.662 | 0.631", "1.45 | 8.67 | 3.497 | 1.436", "1.58 | 9.46 | 4.719 | 2.645"]}, "host_crystal": {"primitive_cell_Å": ["0.0000 5.0511 0.0000", "-0.0077 0.0000 5.0781", "5.2654 0.0000 -0.0080"], "supercell_matrix": [[-2, 1, -1], [1, -2, -1], [-1, -2, 1]], "nearest_image_Å": 12.5, "means_over_directions_in_r²SCAN": {"optical_permittivity": 4.88, "static_permittivity": 23.6, "mean_longitudinal_optical_phonon_meV": 83}, "masses_of_one_band_and_valley_in_HSE06": {"electron": {"density_of_states": 1.8, "harmonic_mean": 1.8}, "hole": {"density_of_states": 2.5, "harmonic_mean": 1.7}}}, "notes_on_the_results": {"notes_with_values_in_HSE06_unless_they_name_another_method": ["This La_Zr–N_O(0) lies 0.53 eV above the lowest that was found at that charge, which lies on site 1 of O's 4 kinds (1 Hf and 2 Zr at a mean 2.11 Å in the crystal). The level between the two charges' lowest states, which needs a change of site, is at 2.46 eV from the valence band's edge.", "At the other charge's structure La_Zr–N_O(0) has a lower electronic state than the one whose values are given: by 0.45 eV in HSE06 (net spin 2 μB), 0.42 eV in DD-r²SCAN (net spin 0 μB), 0.44 eV in HISS (net spin 0 μB) and 0.28 eV in r²SCAN (net spin 2 μB).", "La_Zr–N_O(-1) is never the lowest charge (a negative U), by at least 0.15 eV: 0 and -2 are equal at 2.31 eV from the valence band's edge, though their lowest states and its own aren't all on one kind of site.", "In the search for starts this pair at -1 lay above its separated parts at every Fermi level, so there it isn't bound, and would last only while they can't move.", "In HSE06, DD-r²SCAN, HISS and r²SCAN an atom moves by over 0.6 Å, so one straight vibration describes the change only roughly.", "In DD-r²SCAN the carrier changes its orbital on the defect between the minima. The curves keep to one orbital, so barriers beyond that change are less sure."]}, "run_times": ["HSE06 relaxation and search for lower electronic states in our DFT code, 4 runs (144 atoms): 31 to 43 s each on one H100.", "HSE06 in our DFT code: both charges' relaxations, the points of both curves, and the searches for lower electronic states (144 atoms): 290 s on one H100.", "HSE06 relaxation of the perfect supercell, and band edges in the primitive cell, in our DFT code (144 atoms): 24 s on one H200.", "HSE06 electron–phonon couplings with the band edges in our DFT code (144 atoms): 145 s on one H100.", "DD-r²SCAN in our DFT code: both charges' relaxations, the points of both curves, and the searches for lower electronic states (144 atoms): 320 s on one H100.", "DD-r²SCAN relaxation of the perfect supercell, and band edges in the primitive cell, in our DFT code (144 atoms): 24 s on one H200.", "HISS in our DFT code: both charges' relaxations, the points of both curves, and the searches for lower electronic states (144 atoms): 350 s on one H100.", "HISS relaxation of the perfect supercell, and band edges in the primitive cell, in our DFT code (144 atoms): 34 s on one H200.", "r²SCAN in our DFT code: both charges' relaxations, the points of both curves, and the searches for lower electronic states (144 atoms): 1,073 s on 32 vCPUs (Intel Xeon 6975P-C).", "r²SCAN relaxation of the perfect supercell, and band edges in the primitive cell, in our DFT code (144 atoms): 17 s on 32 vCPUs (AMD EPYC)."]}